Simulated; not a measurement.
{"formula": "Rb3Pu2HfS6", "space_group": "C2/m", "property": "relaxed structure and formation energy", "method": {"name": "r²SCAN+rVV10", "program": "dft", "known_error": "On compounds of Pa to Cm in our tests, with or without rVV10, it missed over 50 measured formation enthalpies by 0.07 to 0.08 eV per atom and 147 volumes by 2.2% on average."}, "notes": ["A learned potential took the relaxation's first steps, and DFT finished it. No distortion of lower symmetry was looked for, except any that an order of spins or orbitals brings, so the crystal may be unstable against one.", "The values with spin–orbit coupling rest on a further run, with no atom moved and the spins started along c. All the others leave it out. With Pa to Cm we haven't tested the coupling's effect on the formation energy against measurement, and it can differ much between functionals and between programs.", "The hull is built from a list of measured and predicted phases of these elements, in the same method. Most of those were relaxed by a learned potential and then loosely by DFT, which in a few left the potential's cell as it was.", "In our tests the cohesive energies of 22 transition metals missed by 0.4 eV per atom on average, and a compound carries its elements' errors in proportion.", "In our tests the cohesive energies of Th to Cm missed by up to 1 eV per atom.", "The density takes Pu's mass number as 244.", "The states at the Fermi level are averaged over about 0.1 eV.", "A label such as Rb1 counts that element's sites, in the structure's order.", "Our list of phases has no other structure of this formula, so none was compared.", "A partly filled 5f shell has several states in r²SCAN, and a calculation can end in one that is up to 0.1 eV per atom above the lowest, with another gap and another ranking of the magnetic orders. In our tests, r²SCAN's volumes for metals with moments on plutonium ran from 6% too small to 10% too large.", "The moments on plutonium are the spins alone, without the orbital moment, which opposes the spin and is usually as large or larger. The real moments on plutonium, and their order, may be quite different, and in many such metals they vanish. With five 5f electrons plutonium's real moment is about 1 μB at most, and with six it is zero, so a larger spin here doesn't mean a larger real moment.", "Plutonium has no stable isotope, so this crystal is radioactive.", "DFT can miss strong correlation in the 5f bands of plutonium, so the real states at the Fermi level may be quite different.", "r²SCAN+rVV10 can give a metal moments that are too large, or that the real one lacks, and can choose the wrong order."], "caution": "Some of these results are doubtful; see the notes after them.", "values": {"formation_energy_eV_per_atom": -1.864, "energy_above_hull_meV_per_atom": 17, "cohesive_energy_eV_per_atom": 4.78, "band_gap_eV": 0.0, "states_at_fermi_level_per_eV_per_atom": 0.51, "unenhanced_sommerfeld_coefficient_mJ_per_K2_per_mol_of_atoms": 1.2, "density_g_per_cm3": 5.78, "volume_Å3_per_atom": 26.71, "magnetic_order": "ferromagnetic", "kind_of_order_is_decided_in_this_method": false, "net_moment_μB_per_formula_unit": 11.0, "formation_energy_with_spin_orbit_eV_per_atom": -1.844, "band_gap_with_spin_orbit_eV": 0.0, "states_at_fermi_level_with_spin_orbit_per_eV_per_atom": 0.5, "dimensions_of_bonding": 3, "is_polar": false, "nearest_neighbours_Å": {"Hf–S": 2.6, "Pu–S": 2.82, "Rb–S": 3.24}, "neighbours": {"Rb1": "6 S (4 at 3.24 and 2 at 3.40 Å)", "Rb2": "6 S (2 at 3.24, 2 at 3.27 and 2 at 3.39 Å)", "Pu": "6 S (2 at 2.82, 2 at 2.83 and 2 at 2.84 Å) [PuS₆ octahedron, angles 79 to 96°]", "Hf": "6 S (4 at 2.60 and 2 at 2.61 Å) [HfS₆ octahedron]", "S1": "1 Hf at 2.61 Å, 2 Pu at 2.83 Å and 3 Rb (2 at 3.27 and 1 at 3.40 Å)", "S2": "1 Hf at 2.60 Å, 2 Pu at 2.82 and 2.84 Å and 3 Rb (2 at 3.24 and 1 at 3.39 Å)"}, "shortest_distances_of_other_pairs_Å": {"Rb–Rb": 3.97}, "lowest_mixture_of_other_formulas": [{"formula": "Rb2HfS3", "space_group": "Pnma", "share_of_atoms": 0.5, "formation_energy_eV_per_atom": -1.735, "structure_is_from": "Alexandria"}, {"formula": "RbPuS2", "space_group": "R-3m", "share_of_atoms": 0.333, "formation_energy_eV_per_atom": -1.953, "structure_is_by_analogy": true}, {"formula": "PuS", "space_group": "R-3m", "share_of_atoms": 0.167, "formation_energy_eV_per_atom": -2.178, "structure_is_from": "the Materials Project"}], "energy_above_that_mixture_meV_per_atom": 17}, "structure": {"cell": {"a": 6.959, "b": 12.165, "c": 7.929, "beta": 107.25}, "sites": [["Rb", "2a", 0, 0, 0], ["Rb", "4g", 0, 0.3282, 0], ["Pu", "4h", 0, 0.166, 0.5], ["Hf", "2d", 0, 0.5, 0.5], ["S", "4i", 0.2554, 0, 0.6943], ["S", "8j", 0.2177, 0.3462, 0.6917]], "relaxed_in": "r²SCAN+rVV10", "before_relaxation": {"source": "a calculated one from the Alexandria database", "space_group": "C2/m", "cell": {"a": 6.993, "b": 12.111, "c": 8.008, "beta": 106.96}, "sites": [["Rb", "2a", 0, 0, 0], ["Rb", "4g", 0, 0.3303, 0], ["Pu", "4h", 0, 0.1664, 0.5], ["Hf", "2d", 0, 0.5, 0.5], ["S", "4i", 0.2522, 0, 0.6897], ["S", "8j", 0.2187, 0.3443, 0.6888]]}}, "notes_on_the_results": {"notes": ["Through its 6 S, Pu shares edges with 3 Pu and 3 Hf. Through its 6 S, Hf shares edges with 6 Pu. That count leaves out Rb.", "The formation energy is relative to bcc Rb, distorted δ-Pu (not its usual form, antiferromagnetic in r²SCAN+rVV10, unlike the real metal), hcp Hf and orthorhombic S₈.", "The magnetic order is undecided, since the lowest states are too close to rank with confidence."]}, "run_times": {"relaxation_and_ground_state": ["The learned potential PET-OMat, first guess at the structure, which DFT may not use (12 atoms): 10 s on 4 vCPUs (AMD EPYC).", "r²SCAN+rVV10 single point (12 atoms, 30 k-points, spin-polarised): 5.9 min on 4 vCPUs (Intel Xeon).", "r²SCAN+rVV10 single point, 17 runs (spin-polarised): from 58 s (24 atoms, 80 k-points, light settings) to 14 min (48 atoms, 80 k-points) on 16 vCPUs, summing to 56 min.", "r²SCAN+rVV10 relaxation, 2 runs (spin-polarised): 6.2 min (12 atoms, 160 k-points, 5 steps) and 26 min (48 atoms, 32 k-points, 6 steps) on 16 vCPUs (Intel Xeon).", "r²SCAN+rVV10 single point with band energies, 2 runs (12 atoms, 320 k-points, spin-polarised): 2.6 min (bands at 10 k-points) and 3.6 min (bands at 230 k-points) on 16 vCPUs (Intel Xeon).", "r²SCAN+rVV10 single point with density of states (12 atoms, 80 k-points, 640-point k-mesh for the density of states, spin-polarised): 1.9 min on 16 vCPUs (Intel Xeon).", "r²SCAN+rVV10+SOC single point with density of states (12 atoms, 80 k-points, 640-point k-mesh for the density of states): 13 min on 16 vCPUs (Intel Xeon).", "Together these used 29 vCPU-hours."]}}